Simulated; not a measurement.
{"formula": "ErZn3", "space_group": "Pnma", "property": "orbital make-up of the electronic states", "method": {"name": "r²SCAN, with Löwdin's projections of the states", "program": "our DFT code", "known_error": "In our tests on 61 crystals, our DFT code and VASP agreed within 0.05 eV on a centre and 1 point on a share nine times in ten, but another choice of orbitals often changes a share by 10 to 60% of itself, and typically moves a centre by 0.1 eV, or by 0.3 for an early metal's d and 0.7 for a metal's p."}, "notes": ["Our DFT code projects the states on free atoms' orbitals, made orthogonal by Löwdin's method, and our own script averages over energy, so counts and shares are approximate.", "A shell's centre is the mean energy of the middle 80% of its filled states, over all its element's atoms, and its marks are the means around their 10% and 90% points. Its count includes its share of the bonds, so a formally empty shell has one too.", "In our tests against measurement (in arXiv:1505.05245 and arXiv:2007.11150), r²SCAN put the d states of Zn and Cd 1.6 to 3.2 eV too high.", "Energies are from the Fermi level, and states are counted down to −17 eV. A shell may have gaps between its marks, so its centre is a mean and needn't be a level. Weight in a distant band can pull a mark far out, and the centre too.", "Densities of states are of both spins, and are converged to about 5%, except beside narrow peaks and in dips. Those at the Fermi level are averaged over about 0.1 eV, so beside a steep edge they take in its tail.", "The d shell of Er is wide enough to take in part of the neighbours' states, so its weight in the filled states and at the Fermi level can be too high.", "The remaining notes are on the crystal's structure and ground state.", "Er is calculated as trivalent, with its 4f electrons held in the core, so their moment and levels are left out. Its PAW file is pslibrary's, regenerated with an added f projector that was set by agreement with VASP."], "caution": "Some of these results are doubtful; see the notes after them.", "structure": {"cell": {"a": 6.614, "b": 4.288, "c": 9.893}, "sites": [["Er", "4c", 0.2194, 0.25, 0.1624], ["Zn", "4c", 0.0828, 0.25, 0.853], ["Zn", "4c", 0.2806, 0.25, 0.4569], ["Zn", "4c", 0.4621, 0.25, 0.8958]], "relaxed_in": "r²SCAN", "starting_structure": "a calculated one from the Materials Project"}, "values": {"filled_shells": {"Er 5d": {"electrons_per_atom": 2.9, "centre_eV": -2.11, "lower_mark_eV": -6.3, "upper_mark_eV": -0.3}, "Zn 3d": {"electrons_per_atom": 9.9, "centre_eV": -7.36, "lower_mark_eV": -7.9, "upper_mark_eV": -6.9}}, "states_at_the_fermi_level_per_eV_per_atom": 0.4, "mean_states_per_eV_per_atom_in_ranges_from_the_fermi_level": {"−1.5 to 0 eV": 0.51, "−0.3 to 0 eV": 0.49, "0 to 0.3 eV": 0.32, "0 to 1.5 eV": 0.32}, "shares_at_the_fermi_level_percent": {"Er 5d": 58, "Zn 3d": 2, "the rest": 41}, "states_at_the_fermi_level_per_eV_per_atom_of_its_element": {"Er 5d": 0.92, "Zn 3d": 0.01}}, "ground_state": {"method": "r²SCAN", "program": "our DFT code", "energy_above_hull_meV_per_atom": 0, "magnetic_order_without_4f_moments": "none"}, "notes_on_the_results": {"notes": ["Within 1.5 eV of the Fermi level the density of states, per eV and atom and averaged over about 0.1 eV, is highest (0.63) at −0.75 eV. It stays above half of that from −1.58 to +0.13 eV, which reaches beyond those 1.5 eV. Within 1.5 eV of the Fermi level it is lowest (0.24) at +0.55 eV.", "The rest of the states lies in shells that aren't named, such as most elements' outer s, or in no orbital, as between the atoms. At the Fermi level it is so large that the named shells are a poor description. Most metals' empty p shells aren't projected on, so their neighbours' counts and shares take in part of that weight.", "The remaining notes are on the crystal's structure and ground state.", "Learned potentials relaxed some other structures of this formula and put them higher, and DFT didn't calculate them, so one may still be lower."]}, "run_times": {"this_property": ["Our DFT code, r²SCAN single point with density of states (16 atoms, 192 k-points, 1,050-point k-mesh for the density of states): 67 s on 16 vCPUs (AMD EPYC)."]}}